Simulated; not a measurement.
{"formula": "Cd5TeSe4", "space_group": "P3m1", "property": "electronic permittivity and Born charges", "method": {"name": "HSE06 perturbation theory, with the ions held, on the structure from r²SCAN+rVV10", "program": "dft", "known_error": "In our tests of HSE06 on 19 crystals without moments, the electronic permittivity was typically 2% from the measured one, and at worst 35% too low."}, "notes": ["The structure's stability wasn't tested in HSE06.", "The remaining notes are on the crystal's structure and ground state.", "The ground state's band edges weren't searched for again with spin–orbit coupling, so its gap with that may be too wide. The ground state's two gaps alone don't show whether spin–orbit coupling has inverted the bands.", "With spin–orbit coupling a gap in r²SCAN+rVV10 is usually too narrow, unless the bands are inverted, so it needn't be nearer the real one than the gap without."], "caution": "Some of these results are doubtful; see the notes after them.", "values": {"electronic_permittivity": null, "refractive_index": null, "principal_refractive_indices": null, "birefringence": null, "reflectance_below_the_gap": null, "electronic_polarisability_Å3_per_formula_unit": null, "electronic_permittivity_tensor": null, "born_charges_e": null}, "structure": {"cell": {"a": 4.374, "c": 35.711}, "sites": [["Cd", "1a", 0, 0, 0], ["Cd", "1a", 0, 0, 0.1949], ["Cd", "1a", 0, 0, 0.3898], ["Cd", "1a", 0, 0, 0.5847], ["Cd", "1a", 0, 0, 0.7922], ["Cd", "1b", "1/3", "2/3", 0.0975], ["Cd", "1b", "1/3", "2/3", 0.2923], ["Cd", "1b", "1/3", "2/3", 0.4872], ["Cd", "1b", "1/3", "2/3", 0.6817], ["Cd", "1b", "1/3", "2/3", 0.8895], ["Te", "1a", 0, 0, 0.7133], ["Te", "1a", 0, 0, 0.921], ["Se", "1a", 0, 0, 0.1207], ["Se", "1a", 0, 0, 0.3155], ["Se", "1a", 0, 0, 0.5104], ["Se", "1b", "1/3", "2/3", 0.0233], ["Se", "1b", "1/3", "2/3", 0.2181], ["Se", "1b", "1/3", "2/3", 0.413], ["Se", "1b", "1/3", "2/3", 0.6078], ["Se", "1b", "1/3", "2/3", 0.8156]], "relaxed_in": "r²SCAN+rVV10", "starting_structure": "a calculated one from the Alexandria database"}, "ground_state": {"method": "r²SCAN+rVV10", "program": "dft", "energy_above_hull_meV_per_atom": 12, "magnetic_order": "none"}, "notes_on_the_results": {"notes": ["The numbers that follow are only as calculated, and are too unsure to count as results. The response to a field didn't converge with the k-points of our usual mesh, and no finer one was run.", "Electronic permittivity ε∞, with the ions held: 5.96 in the plane of a and b and 6.32 along c, with a mean of 6.08. Well below the gap and above the vibrations, the mean gives a refractive index of 2.466, and the birefringence is 0.072, with the higher index for a field along c.", "Born charges in e, as means over directions, with their range over an element's sites: Cd +2.05 to +2.26, Te −1.97, Se −2.26.", "Where the gap without exact exchange is narrow or closed, as it is here, HSE06's electronic permittivity can be far off.", "Spin–orbit coupling more than halves the gap in r²SCAN+rVV10, so these values, which leave it out, may be far off.", "The remaining notes are on the crystal's structure and ground state.", "In r²SCAN+rVV10, a gap as narrow as this crystal's is often half the real one, or less."]}, "run_times": {"this_property": ["HSE06 single point (20 atoms, 25 k-points): 75 s on 16 vCPUs (Intel Xeon).", "HSE06 DFPT permittivity and Born charges with their ground state (20 atoms, 25 k-points): 23 min on 32 vCPUs (Intel Xeon).", "Together these used 12 vCPU-hours."]}}